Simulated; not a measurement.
{"formula": "Li7NbO6", "space_group": "R3", "property": "surface energy and band edges", "of": {"face": "(1 1 -2 6)", "terminations": ["O, with LiO at 0.20 Å beneath it as cut", "2 O, with Li4NbO at 0.28 Å beneath it as cut"]}, "method": {"name": "r²SCAN on a slab, with HSE06 for the band edges that are marked so", "program": "dft", "known_error": "In our tests on ten faces, ionisation energies were on average 0.4 eV off in HSE06 and 0.8 in r²SCAN, and up to 1.1 and 1.7 too low (MgO), and seven faces' affinities 0.3 and 0.4 eV off on average, and up to 0.9 and 1.2; the surface energy is untested."}, "notes": ["The band edges are the crystal's own, and leave out the face's states in the gap, which either side may hold.", "The cut breaks 19.9 Li–O (1.86 to 2.37 Å) and 2.8 Nb–O (1.98 to 2.03 Å) bonds per nm², for the two new faces together.", "The slab's two sides differ, so its energy and stress are their means, and any pair of numbers is in the order of the terminations.", "The slab is bare and stoichiometric. A learned potential (PET-OMat) chose its cut and starting positions, from which r²SCAN relaxed it, with its middle held. A reconstruction may have been missed.", "The remaining notes are on the crystal's structure and ground state.", "In a wide-gap oxide of Ti, V, Nb, Ta, Mo or W, the gap in r²SCAN is typically 0 to 15% below the measured edge of absorption, by our tests."], "caution": "Some of these results are doubtful; see the notes after them.", "values": {"mean_surface_energy_J_per_m2": 0.91, "ionisation_energy_eV": [5.39, 5.38], "electron_affinity_eV": [1.12, 1.1], "ionisation_energy_hse06_eV": [6.1, 6.09], "electron_affinity_hse06_eV": [0.74, 0.73], "filled_surface_states_above_valence_top_eV": 0.26, "mean_tensile_surface_stress_averaged_over_directions_N_per_m": 0.4, "outer_atoms_move_out_from_slab_middle_A": [{"O": -0.02}, {"O": {"least": -0.19, "greatest": 0.03}}]}, "structure": {"cell": {"a": 5.516, "c": 14.576}, "sites": [["Li", "3a", 0, 0, 0], ["Li", "9b", 0.0065, 0.3886, 0.4619], ["Li", "9b", 0.0151, 0.7278, 0.5645], ["Nb", "3a", 0, 0, 0.3477], ["O", "9b", 0.0486, 0.6771, 0.095], ["O", "9b", 0.0549, 0.3531, 0.932]], "relaxed_in": "r²SCAN", "starting_structure": "a calculated one from the Materials Project", "slab": {"atoms": 126, "thickness_A": 16.4, "surface_cell": {"a": 8.01, "b": 9.55, "gamma": 113.4}}}, "ground_state": {"method": "r²SCAN", "program": "dft", "energy_above_hull_meV_per_atom": 39, "magnetic_order": "none"}, "notes_on_the_results": {"notes": ["Relaxing forms new Li–O bonds of 1.80 Å in place of severed ones.", "It moves Li atoms by up to 1.6 Å, so the values are of a face that has rearranged, and may no longer end as it was cut."]}, "run_times": {"this_property": ["The learned potential PET-OMat, first guess at the structure, which DFT may not use (14 atoms): 10 s on 4 vCPUs (AMD EPYC).", "The learned potential PET-OMat, screening and relaxations of candidate slabs, 3 runs (at most 128 atoms): from 87 s (1 face) to 7.1 min (14 faces) on 16 vCPUs, summing to 11 min.", "r²SCAN single point, 10 runs (cell with vacuum): from 10 s (70 atoms, 16 k-points) to 52 s (112 atoms, 12 k-points) on 16 vCPUs (AMD EPYC), summing to 4.6 min.", "r²SCAN single point, 3 runs: from 15 s (14 atoms, 126 k-points) to 17 s (14 atoms, 132 k-points) on 4 vCPUs (AMD EPYC), summing to 49 s.", "r²SCAN single point, 2 runs: 6 s (14 atoms, 80 k-points) and 12 s (42 atoms, 16 k-points, cell with vacuum) on 4 vCPUs.", "r²SCAN relaxation in a fixed cell (42 atoms, 9 k-points, cell with vacuum, 5 steps): 18 s on 4 vCPUs (Intel Xeon 6975P-C).", "r²SCAN relaxation in a fixed cell, 5 runs (cell with vacuum): from 16 s (70 atoms, 9 k-points, 4 steps) to 51 s (112 atoms, 6 k-points, 9 steps) on 16 vCPUs (AMD EPYC), summing to 2.6 min.", "r²SCAN single point with band energies, 3 runs (cell with vacuum): from 20 s (70 atoms, 16 k-points, bands at 14 k-points) to 89 s (112 atoms, 12 k-points, bands at 22 k-points) on 16 vCPUs (AMD EPYC), summing to 3.0 min.", "r²SCAN single point with band energies, 2 runs (14 atoms, bands at 1 k-point): 7 s (50 k-points) and 7 s (4×4×4 k-mesh) on 4 vCPUs (AMD EPYC).", "HSE06 single point with band energies (14 atoms, 50 k-points, bands at 4 k-points): 10 s on 16 vCPUs (AMD EPYC).", "HSE06 single point, 3 runs (cell with vacuum): from 27 s (42 atoms, 9 k-points) to 68 s (84 atoms, 4 k-points) on 16 vCPUs (AMD EPYC), summing to 2.7 min.", "Together these used 6.5 vCPU-hours.", "These runs were for 3 cuts of its faces together."]}}